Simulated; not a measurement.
{"formula": "SrMn3(P2O7)2", "space_group": "P2_1/c", "property": "refractive index and optical absorption", "method": {"name": "r²SCAN+U by independent particles, moved to HSE06's gap, without excitons, local fields, phonons or spin–orbit coupling", "program": "dft", "known_error": "We have no test on magnets, and in our tests on 54 other crystals with direct gaps over 1.2 eV, it missed the refractive index measured below the gap by 3% on average."}, "notes": ["In a magnet one shift for all transitions is crude, and those within an ion's own shell, which colour many such crystals, are missing.", "The onsets share the error of HSE06's gap. We have no test on such salts of divalent manganese, and in our tests on ten ionic halides without moments, to which it gave 4 to 6 eV, HSE06 was 1.1 to 2.6 eV narrower than the measured band gap.", "The remaining notes are on the crystal's structure and ground state.", "In our tests on oxides of divalent Mn or Ni, the gap in r²SCAN with a U was mostly too narrow, by up to 1.8 eV.", "r²SCAN+U can choose the wrong magnetic order, or give one to a crystal that really has none."], "caution": "The crystal's structure or ground state is in some doubt; see the notes after the results.", "structure": {"cell": {"a": 7.69, "b": 7.819, "c": 9.662, "beta": 111.68}, "sites": [["Sr", "2a", 0, 0, 0], ["Mn", "2b", 0.5, 0, 0], ["Mn", "4e", 0.3078, 0.1201, 0.4668], ["P", "4e", 0.106, 0.061, 0.7044], ["P", "4e", 0.3803, 0.7044, 0.1925], ["O", "4e", 0.0889, 0.5212, 0.8], ["O", "4e", 0.1213, 0.1833, 0.5884], ["O", "4e", 0.1819, 0.6227, 0.1776], ["O", "4e", 0.2298, 0.117, 0.864], ["O", "4e", 0.3309, 0.8735, 0.1113], ["O", "4e", 0.4666, 0.5815, 0.1132], ["O", "4e", 0.4907, 0.7143, 0.359]], "relaxed_in": "r²SCAN+U (U = 1.7 eV on Mn)", "starting_structure": "a measured one from the Crystallography Open Database"}, "values": {"refractive_index_at_long_wavelengths": 1.67, "electronic_permittivity": 2.78, "refractive_index_at_589_nm": 1.68, "refractive_index_at_589_nm_by_polarisation": {"along b": 1.67, "nearly perpendicular to the bc plane": 1.68, "at 9° from c": 1.69}, "birefringence_at_long_wavelengths": 0.013, "birefringence_at_589_nm": 0.013, "abbe_number": 69, "onset_of_direct_absorption_at_1_per_μm_eV": 6.05, "onset_above_band_gap_eV": 0.83, "onset_of_direct_absorption_at_10_per_μm_eV": 7.88, "direct_absorption_at_589_nm_per_μm": 0, "efficiency_of_an_ideal_solar_cell_0.5_μm_thick_by_direct_absorption_percent": 0.0}, "ground_state": {"method": "r²SCAN+U", "program": "dft", "energy_above_hull_meV_per_atom": 0, "magnetic_order": "ferrimagnetic", "kind_of_order_is_decided_in_this_method": false}, "notes_on_the_results": {"notes": ["Every transition is moved up by 1.03 eV, which makes the least direct gap 5.38 eV, as in HSE06. The band gap in HSE06 is 5.22 eV, and without a phonon or the flip of a spin nothing is absorbed between the two.", "The transition across r²SCAN+U's least direct gap, at Γ, is forbidden or nearly so: its Kane energy 2|p|²/m is under 0.01 eV. The first transition at that point whose mean Kane energy is 1 eV or more lies 2.29 eV higher.", "Direct absorption that is under 1 per μm, but can still matter in a thick piece, begins at the least direct gap of 5.38 eV.", "Some polarisation reaches 1 per μm at 6.01 eV, and at 6.34 eV all of them do, a spread of 0.33 eV. The first polarisation lies at 9° from c and the last along b, 90° apart. In between, the strongest absorption falls back to 0.81 per μm, at 6.14 eV.", "The remaining notes are on the crystal's structure and ground state.", "The magnetic order is undecided, since the lowest states are too close to rank with confidence.", "The gap depends on the order: in r²SCAN+U and on the same k-points, another state, with opposed spins and no net moment, has a gap that is 0.10 eV wider."]}, "run_times": {"this_property": ["HSE06 single point with band energies (44 atoms, 12 k-points, bands at 6 k-points, spin-polarised): 1.9 min on 16 vCPUs (AMD EPYC).", "r²SCAN+U single point with independent-particle optics, 2 runs (44 atoms, 72 k-points, spin-polarised): 2.1 min (1 k-point for the optics, 112 empty bands) and 32 min (161 empty bands) on 16 vCPUs (AMD EPYC).", "Together these used 9.6 vCPU-hours."]}}